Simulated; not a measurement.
{"formula": "Be2Ge2As3P", "space_group": "C2", "property": "phonon spectrum", "method": {"name": "harmonic phonons by finite displacements in r²SCAN", "program": "The DFT code for the forces and phonopy 4.13 for the dynamical matrices, with our own scripts for the force constants, their interpolation and the sums", "known_error": "In our tests of r²SCAN on insulators without moments, the highest optical frequency at Γ, without any longitudinal shift, was typically 1.3% from the measured one (91 crystals) and the entropy at 298 K 1.2% (62), with nine in ten within about 6 and 4%, but one soft polar mode was 30% too low. Those tests had phonopy's usual interpolation, and not this one, which hasn't been tested against measurement. It's least sure for the softest sound waves, which it can make too stiff or too soft, and so for the displacements, above all in layers, chains or molecules."}, "notes": ["The force constants are from frozen waves at 6 distinct wavevectors, on a superlattice that is at least 10 Å across.", "The LO–TO splitting is from Born charges and ε∞ found by perturbation theory with r²SCAN.", "The optical frequencies at Γ are without the shift of the longitudinal modes.", "The sums over the modes are given whether or not the crystal survives to each temperature, and leave out anharmonicity and thermal expansion.", "An instability between the calculated wavevectors could be missed, as could a weak one to a uniform strain.", "The Debye temperature is that of a Debye spectrum with the same mean frequency, and can lie far from the usual one, which rests on the sound waves.", "Wavevectors q are in the reciprocal axes of the conventional cell."], "values": {"has_imaginary_modes": false, "highest_frequency_cm-1": 579, "optical_frequencies_at_gamma_cm-1": [113, 114, 152, 156, 157, 173, 222, 228, 267, 269, 273, 278, 280, 336, 366, 488, 491, 524, 525, 561, 570], "highest_longitudinal_frequency_at_gamma_cm-1": 579, "frequencies_at_zone_boundary_cm-1": {"q = (1/2, 1/2, 1/2)": [80, 82, 85, 90, 105, 116, 145, 157, 188, 218, 242, 261, 273, 279, 282, 288, 344, 368, 505, 512, 514, 521, 561, 571], "q = (1, 0, 0)": [85, 91, 91, 99, 121, 123, 125, 137, 162, 197, 249, 263, 273, 277, 279, 289, 353, 365, 495, 503, 528, 529, 565, 573], "q = (1, 0, 1/2)": [87, 101, 115, 124, 126, 128, 156, 161, 161, 201, 224, 247, 267, 270, 286, 287, 346, 366, 496, 500, 512, 521, 536, 562], "q = (1/2, 1/2, 0)": [88, 102, 115, 116, 122, 134, 156, 160, 170, 208, 218, 242, 263, 273, 282, 290, 345, 367, 493, 505, 510, 519, 546, 554], "q = (0, 0, 1/2)": [92, 100, 112, 118, 120, 129, 158, 164, 181, 209, 223, 224, 266, 269, 282, 294, 340, 366, 498, 507, 510, 520, 544, 553]}, "dispersion_cm-1": {"(ζ, 0, 0)": {"ζ = 0": [0, 0, 0, 113, 114, 152, 157, 159, 174, 222, 229, 268, 269, 273, 279, 280, 336, 367, 488, 491, 525, 527, 561, 577], "ζ = 1/4*": [29, 29, 44, 112, 113, 147, 151, 155, 170, 226, 232, 263, 271, 274, 279, 281, 339, 367, 489, 493, 525, 527, 561, 577], "ζ = 1/2*": [55, 55, 84, 108, 109, 137, 139, 145, 162, 226, 238, 258, 272, 276, 279, 285, 345, 366, 492, 498, 526, 527, 562, 575], "ζ = 3/4*": [75, 77, 100, 102, 116, 126, 130, 137, 157, 211, 246, 261, 272, 278, 279, 288, 351, 365, 494, 502, 527, 528, 564, 574], "ζ = 1": [85, 91, 91, 99, 121, 123, 125, 137, 162, 197, 249, 263, 273, 277, 279, 289, 353, 365, 495, 503, 528, 529, 565, 573]}, "(0, ζ, 0)": {"ζ = 0": [0, 0, 0, 113, 114, 153, 156, 157, 173, 222, 228, 267, 269, 273, 278, 283, 337, 366, 488, 492, 524, 532, 564, 570], "ζ = 1/4*": [55, 58, 80, 120, 124, 134, 144, 164, 179, 221, 222, 256, 266, 270, 283, 286, 340, 366, 490, 496, 519, 526, 555, 563], "ζ = 1/2*": [90, 96, 104, 112, 132, 146, 152, 159, 168, 213, 215, 240, 264, 273, 286, 288, 346, 367, 494, 503, 512, 519, 547, 555], "ζ = 3/4*": [92, 100, 100, 109, 119, 131, 135, 147, 169, 203, 233, 250, 272, 273, 284, 289, 351, 366, 496, 506, 518, 526, 555, 562], "ζ = 1": [85, 91, 91, 99, 121, 123, 125, 137, 162, 197, 249, 263, 273, 277, 279, 289, 353, 365, 495, 503, 528, 529, 565, 573]}, "(0, 0, ζ)": {"ζ = 0": [0, 0, 0, 113, 114, 152, 156, 157, 175, 222, 228, 268, 269, 274, 280, 281, 336, 366, 490, 491, 525, 526, 561, 576], "ζ = 1/8*": [30, 34, 48, 115, 118, 143, 150, 162, 175, 222, 229, 263, 268, 273, 281, 283, 337, 366, 492, 493, 524, 525, 558, 573], "ζ = 1/4*": [57, 65, 88, 117, 125, 132, 146, 162, 174, 219, 227, 249, 268, 270, 283, 287, 339, 367, 495, 497, 520, 523, 551, 566], "ζ = 3/8*": [80, 90, 107, 119, 124, 129, 152, 163, 176, 213, 225, 233, 267, 269, 283, 292, 340, 367, 498, 502, 514, 520, 545, 558], "ζ = 1/2": [92, 100, 112, 118, 120, 129, 158, 164, 181, 209, 223, 224, 266, 269, 282, 294, 340, 366, 498, 507, 510, 520, 544, 553]}}, "density_of_states": {"bin_width_cm-1": 40, "percent_of_modes": [0, 3, 16, 14, 5, 9, 13, 8, 4, 4, 0, 0, 12, 9, 4]}, "mean_frequency_cm-1": 282, "mean_frequency_by_element_cm-1": {"Be": 493, "Ge": 201, "As": 186, "P": 309}, "debye_temperature_of_the_mean_frequency_K": 541, "widest_gap_cm-1": 120, "branch_groups": [{"branches": 16, "range_cm-1": [0, 295], "kinetic_energy_percent": {"As": 54, "Ge": 34}}, {"branches": 1, "range_cm-1": [336, 353], "kinetic_energy_percent": {"P": 62, "Ge": 28}}, {"branches": 1, "range_cm-1": [365, 368], "kinetic_energy_percent": {"P": 75, "Ge": 21}}, {"branches": 6, "range_cm-1": [488, 579], "kinetic_energy_percent": {"Be": 90}}], "zero_point_energy_meV_per_atom": 52.4, "vibrational_free_energy_meV_per_atom": {"50 K": 52, "100 K": 50, "200 K": 38, "298 K": 17, "600 K": -85, "1000 K": -278}, "vibrational_entropy_J_per_K_mol_atoms": {"50 K": 1.8, "100 K": 6.7, "200 K": 16.4, "298 K": 24.1, "600 K": 39.9, "1000 K": 52.3}, "isochoric_heat_capacity_J_per_K_mol_atoms": {"50 K": 4.2, "100 K": 10.4, "200 K": 17.6, "298 K": 20.8, "600 K": 23.8, "1000 K": 24.5}, "isochoric_specific_heat_at_298_K_J_per_g_K": 0.398, "mean_on_site_force_constant_N_per_m": {"Be": 135, "Ge": 210, "As": 189, "P": 199}, "rms_displacement_along_one_axis_at_298_K_Å": {"Be": 0.09, "Ge": 0.076, "As": 0.076, "P": 0.076}, "rms_displacement_along_one_axis_at_0_K_Å": {"Be": 0.066, "Ge": 0.039, "As": 0.039, "P": 0.047}, "rms_displacement_by_axis_at_298_K_Å": {"Be": {"a": 0.09, "b": 0.09, "c": 0.09}, "Ge": {"a": 0.075, "b": 0.077, "c": 0.077}, "As": {"a": 0.075, "b": 0.076, "c": 0.076}, "P": {"a": 0.076, "b": 0.076, "c": 0.076}}}, "structure": {"cell": {"a": 11.984, "b": 5.35, "c": 5.342, "beta": 116.46}, "sites": [["Be", "4c", 0.1216, 0, 0.8631], ["Ge", "4c", 0.1235, 0.4864, 0.379], ["As", "2a", 0, 0.7696, 0], ["As", "4c", 0.2501, 0.2428, 0.2199], ["P", "2b", 0, 0.2189, 0.5]], "relaxed_in": "r²SCAN", "starting_structure": "a calculated one from the Open Quantum Materials Database"}, "ground_state": {"method": "r²SCAN", "program": "dft", "energy_above_hull_meV_per_atom": 3, "magnetic_order": "none"}, "notes_on_the_results": {"notes": ["For the interpolation, each force constant, apart from the dipoles' part, which is summed by Ewald's method, is shared among its pair's periodic images, with weights that fall as the seventh power of their distance, and the shares are then adjusted to meet Born and Huang's conditions of rotational invariance and zero stress. That leaves the modes at the superlattice's own wavevectors as they were calculated.", "The zone's boundary is listed only where a wave doubles the cell. The softest mode there has 56% of its kinetic energy on As and 41% on Ge. As moves furthest.", "The dispersion's lines are in the reciprocal axes of the conventional cell, and run from Γ up to the wave that doubles the primitive cell. A point with * is interpolated, which is least sure for the lowest branches, and can make a real mode imaginary, or an imaginary one real. At ζ = 0 the longitudinal modes have their shift for that direction.", "The remaining notes are on the crystal's structure and ground state.", "At its size, the gap in r²SCAN is typically 20 to 40% too narrow, by our tests, and can be under half the real one."]}, "run_times": {"this_property": ["r²SCAN single point, 114 runs: from 9 s (8 atoms, 384 k-points) to 37 s (16 atoms, 192 k-points) on 16 vCPUs (AMD EPYC), summing to 43 min.", "r²SCAN DFPT permittivity and Born charges with their ground state (8 atoms, 128 k-points, 432-point k-mesh for the density and further k-points of its own for the field's response): 83 s on 16 vCPUs (AMD EPYC).", "phonopy, phonon spectrum and thermal properties from given force constants (8 atoms): 4 s on 4 vCPUs (AMD EPYC).", "phonopy, phonon spectrum and thermal properties from given force constants (8 atoms): 15 s on 1 vCPU (Intel Xeon).", "phonopy, phonon density of states from given force constants (8 atoms): 7 s on 1 vCPU (Intel Xeon).", "phonopy, phonon dispersion from given force constants (8 atoms): 1 s on 1 vCPU (Intel Xeon).", "Together these used 12 vCPU-hours."]}}